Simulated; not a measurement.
{"material": "amorphous Hf₀.₉Al₀.₁O₁.₉₅ on GaN", "family": "amorphous insulators on GaN and silicon carbide", "design": {"channel": "GaN", "host": "Hf", "guest": "Al", "share": 0.1, "nitrogen": 0}, "what": "one periodic stack of amorphous Hf₀.₉Al₀.₁O₁.₉₅ and GaN(0001), with two interfaces", "formula": "Al4Ga120Hf33H18N120O81", "method": "Quenched from the melt with the learned potential PET-MAD, and partly relaxed in r²SCAN with the channel's inner planes held. The barriers use this stack's line-up, HSE06 edges for the channel, and dielectric-dependent PBE0 edges for the vibrating glass. The channel is two mirrored halves, whose backs are capped with hydrogen and face each other across a gap.", "check_against_measurements": {"summary": "Barriers for holes were compared with 18 photoemission values from three groups, mostly of simple oxides on GaN. A change of insulator within one group's values was 0.63 eV off, against 1.03 eV for predicting no change, but among the metal oxides alone it was hardly better than predicting no change. Barriers for electrons failed the same check (1.6 eV off, no better than no change), and oxynitrides, the interface's own dipole and the other properties are unchecked.", "properties": {"barrier for holes": {"bar": "missed, with an error in a change of 0.63 eV, where 0.5 was allowed and predicting no change gives 1.03", "least_change_taken_as_resolved": "0.65 eV"}}, "failed": {"barrier for electrons": "an error in a change of 1.63 eV, against a bar of 0.50 and 1.60 for predicting no change"}}, "known_limit": "Against 12 measured cases on GaN and SiC, ten of this method's conduction edges were within about 0.8 eV, as often high as low. MgO's was about 3 eV too low, and that of an oxide of Al and Ti 1.5 eV too high. So a change in the barrier for electrons between insulators was no better than predicting none.", "caveats": ["By our own rule, a cell is partly crystallised if its cations' strongest Bragg peak is over half a perfect crystal's. Glassy ones have 0.15 to 0.4 of it, and some lie between.", "The hybrid's gaps of these glasses can miss those of real films by about 2 eV either way. Silica's is 9.9 eV against a measured 8.9 (Afanas'ev and Stesmans, 2000), and MgO's barriers on GaN are 2.3 eV for holes and 0.1 for electrons, against a measured 1.2 and 2.8 (Supardan and colleagues, 2019)."], "against_photoemission": "This very pair wasn't compared. In the check's HfO₂ on GaN, the barrier for holes is 0.31 eV above the median of 2 series of measurements (whose values span 1.3 eV). This design may miss by another amount.", "quench_ps": 13.8, "partly_crystallised": false, "strongest_bragg_peak_of_the_cations": 0.326, "barriers_ev": {"electrons": 2.227, "holes": 0.687}, "r2scan_gap_at_one_k_point_ev": 2.378, "largest_force_left_ev_angstrom": 0.097, "structure_from_learned_potential": {"lattice_angstrom": [[9.567, 5.524, 0.0], [-9.567, 5.524, 0.0], [0.0, 0.0, 46.094]], "sites_fractional": [["Ga", 0.9965, 0.502, 0.6081], ["Ga", 0.1654, 0.8362, 0.6103], ["Ga", 0.997, 0.9999, 0.6088], ["Ga", 0.1625, 0.3334, 0.6065], ["Ga", 0.3285, 0.6709, 0.608], ["Ga", 0.3305, 0.167, 0.6092], ["Ga", 0.5037, 0.5042, 0.6072], ["Ga", 0.6616, 0.8333, 0.6087], ["Ga", 0.498, 0.0017, 0.6087], ["Ga", 0.664, 0.3343, 0.6085], ["Ga", 0.8296, 0.6699, 0.6085], ["Ga", 0.8303, 0.1691, 0.6076], ["N", 0.162, 0.6694, 0.5948], ["N", 0.33, 0.0011, 0.595], ["N", 0.1638, 0.1663, 0.5948], ["N", 0.332, 0.5024, 0.5952], ["N", 0.4965, 0.8344, 0.5947], ["N", 0.4957, 0.333, 0.595], ["N", 0.6666, 0.671, 0.5937], ["N", 0.831, 0.001, 0.5952], ["N", 0.6642, 0.1682, 0.5945], ["N", 0.8312, 0.5036, 0.5946], ["N", 0.999, 0.8347, 0.5954], ["N", 0.9972, 0.3358, 0.5942], ["Ga", 0.1659, 0.6674, 0.5524], ["Ga", 0.3327, 0.9999, 0.5527], ["Ga", 0.1665, 0.166, 0.5523], ["Ga", 0.3335, 0.5008, 0.5524], ["Ga", 0.4998, 0.8336, 0.5524], ["Ga", 0.4992, 0.3328, 0.5525], ["Ga", 0.6672, 0.6676, 0.5519], ["Ga", 0.8331, 0.9998, 0.5526], ["Ga", 0.6662, 0.1669, 0.5523], ["Ga", 0.8331, 0.5007, 0.5524], ["Ga", 0.0003, 0.8333, 0.5528], ["Ga", 0.9994, 0.3338, 0.5519], ["N", 0.0, 0.5, 0.5385], ["N", 0.1667, 0.8333, 0.5385], ["N", 0.0, 0.0, 0.5385], ["N", 0.1667, 0.3333, 0.5385], ["N", 0.3333, 0.6667, 0.5385], ["N", 0.3333, 0.1667, 0.5385], ["N", 0.5, 0.5, 0.5385], ["N", 0.6667, 0.8333, 0.5385], ["N", 0.5, 0.0, 0.5385], ["N", 0.6667, 0.3333, 0.5385], ["N", 0.8333, 0.6667, 0.5385], ["N", 0.8333, 0.1667, 0.5385], ["Ga", 0.0, 0.5, 0.496], ["Ga", 0.1667, 0.8333, 0.496], ["Ga", 0.0, 0.0, 0.496], ["Ga", 0.1667, 0.3333, 0.496], ["Ga", 0.3333, 0.6667, 0.496], ["Ga", 0.3333, 0.1667, 0.496], ["Ga", 0.5, 0.5, 0.496], ["Ga", 0.6667, 0.8333, 0.496], ["Ga", 0.5, 0.0, 0.496], ["Ga", 0.6667, 0.3333, 0.496], ["Ga", 0.8333, 0.6667, 0.496], ["Ga", 0.8333, 0.1667, 0.496], ["N", 0.1667, 0.6667, 0.4821], ["N", 0.3333, 1.0, 0.4821], ["N", 0.1667, 0.1667, 0.4821], ["N", 0.3333, 0.5, 0.4821], ["N", 0.5, 0.8333, 0.4821], ["N", 0.5, 0.3333, 0.4821], ["N", 0.6667, 0.6667, 0.4821], ["N", 0.8333, 1.0, 0.4821], ["N", 0.6667, 0.1667, 0.4821], ["N", 0.8333, 0.5, 0.4821], ["N", 0.0, 0.8333, 0.4821], ["N", 1.0, 0.3333, 0.4821], ["Ga", 0.1667, 0.6667, 0.4397], ["Ga", 0.3333, 1.0, 0.4397], ["Ga", 0.1667, 0.1667, 0.4397], ["Ga", 0.3333, 0.5, 0.4397], ["Ga", 0.5, 0.8333, 0.4397], ["Ga", 0.5, 0.3333, 0.4397], ["Ga", 0.6667, 0.6667, 0.4397], ["Ga", 0.8333, 1.0, 0.4397], ["Ga", 0.6667, 0.1667, 0.4397], ["Ga", 0.8333, 0.5, 0.4397], ["Ga", 0.0, 0.8333, 0.4397], ["Ga", 1.0, 0.3333, 0.4397], ["N", 0.0, 0.5, 0.4258], ["N", 0.1667, 0.8333, 0.4258], ["N", 0.0, 0.0, 0.4258], ["N", 0.1667, 0.3333, 0.4258], ["N", 0.3333, 0.6667, 0.4258], ["N", 0.3333, 0.1667, 0.4258], ["N", 0.5, 0.5, 0.4258], ["N", 0.6667, 0.8333, 0.4258], ["N", 0.5, 0.0, 0.4258], ["N", 0.6667, 0.3333, 0.4258], ["N", 0.8333, 0.6667, 0.4258], ["N", 0.8333, 0.1667, 0.4258], ["Ga", 0.0, 0.5, 0.3833], ["Ga", 0.1667, 0.8333, 0.3833], ["Ga", 0.0, 0.0, 0.3833], ["Ga", 0.1667, 0.3333, 0.3833], ["Ga", 0.3333, 0.6667, 0.3833], ["Ga", 0.3333, 0.1667, 0.3833], ["Ga", 0.5, 0.5, 0.3833], ["Ga", 0.6667, 0.8333, 0.3833], ["Ga", 0.5, 0.0, 0.3833], ["Ga", 0.6667, 0.3333, 0.3833], ["Ga", 0.8333, 0.6667, 0.3833], ["Ga", 0.8333, 0.1667, 0.3833], ["N", 0.1667, 0.6667, 0.3694], ["N", 0.3333, 1.0, 0.3694], ["N", 0.1667, 0.1667, 0.3694], ["N", 0.3333, 0.5, 0.3694], ["N", 0.5, 0.8333, 0.3694], ["N", 0.5, 0.3333, 0.3694], ["N", 0.6667, 0.6667, 0.3694], ["N", 0.8333, 1.0, 0.3694], ["N", 0.6667, 0.1667, 0.3694], ["N", 0.8333, 0.5, 0.3694], ["N", 0.0, 0.8333, 0.3694], ["N", 1.0, 0.3333, 0.3694], ["H", 0.3333, 1.0, 0.3473], ["H", 0.1667, 0.1667, 0.3473], ["H", 0.3333, 0.5, 0.3473], ["H", 0.5, 0.8333, 0.3473], ["H", 0.6667, 0.6667, 0.3473], ["H", 0.6667, 0.1667, 0.3473], ["H", 0.8333, 0.5, 0.3473], ["H", 0.0, 0.8333, 0.3473], ["H", 1.0, 0.3333, 0.3473], ["Ga", 0.0008, 0.4954, 0.9994], ["Ga", 0.1627, 0.8297, 0.0006], ["Ga", 0.0043, 0.0006, 0.0015], ["Ga", 0.1669, 0.3312, 0.0007], ["Ga", 0.3332, 0.6642, 0.0005], ["Ga", 0.3353, 0.1652, 0.0011], ["Ga", 0.504, 0.5009, 0.0003], ["Ga", 0.675, 0.836, 0.0003], ["Ga", 0.4977, 0.9983, 0.0022], ["Ga", 0.6664, 0.3333, 0.9991], ["Ga", 0.8366, 0.6679, 0.0004], ["Ga", 0.8323, 0.1628, 0.9986], ["N", 0.1664, 0.6626, 0.0138], ["N", 0.3301, 0.9961, 0.0145], ["N", 0.1695, 0.1683, 0.0146], ["N", 0.3347, 0.4993, 0.0138], ["N", 0.5026, 0.8311, 0.0131], ["N", 0.5025, 0.3348, 0.0143], ["N", 0.6694, 0.6665, 0.0139], ["N", 0.8361, 0.0014, 0.0144], ["N", 0.6662, 0.1654, 0.0139], ["N", 0.8357, 0.4991, 0.0129], ["N", 0.0006, 0.8317, 0.0151], ["N", 0.9992, 0.3296, 0.0131], ["Ga", 0.1664, 0.666, 0.0563], ["Ga", 0.3325, 0.9995, 0.0567], ["Ga", 0.1672, 0.1671, 0.0566], ["Ga", 0.3336, 0.4998, 0.0563], ["Ga", 0.5007, 0.8329, 0.0563], ["Ga", 0.5009, 0.3338, 0.0563], ["Ga", 0.6672, 0.6666, 0.0563], ["Ga", 0.8338, 0.0007, 0.0564], ["Ga", 0.6672, 0.1672, 0.0561], ["Ga", 0.8336, 0.4998, 0.0558], ["Ga", 0.0001, 0.833, 0.0568], ["Ga", 0.9995, 0.3326, 0.056], ["N", 0.0, 0.5, 0.0702], ["N", 0.1667, 0.8333, 0.0702], ["N", 0.0, 0.0, 0.0702], ["N", 0.1667, 0.3333, 0.0702], ["N", 0.3333, 0.6667, 0.0702], ["N", 0.3333, 0.1667, 0.0702], ["N", 0.5, 0.5, 0.0702], ["N", 0.6667, 0.8333, 0.0702], ["N", 0.5, 0.0, 0.0702], ["N", 0.6667, 0.3333, 0.0702], ["N", 0.8333, 0.6667, 0.0702], ["N", 0.8333, 0.1667, 0.0702], ["Ga", 0.0, 0.5, 0.1127], ["Ga", 0.1667, 0.8333, 0.1127], ["Ga", 0.0, 0.0, 0.1127], ["Ga", 0.1667, 0.3333, 0.1127], ["Ga", 0.3333, 0.6667, 0.1127], ["Ga", 0.3333, 0.1667, 0.1127], ["Ga", 0.5, 0.5, 0.1127], ["Ga", 0.6667, 0.8333, 0.1127], ["Ga", 0.5, 0.0, 0.1127], ["Ga", 0.6667, 0.3333, 0.1127], ["Ga", 0.8333, 0.6667, 0.1127], ["Ga", 0.8333, 0.1667, 0.1127], ["N", 0.1667, 0.6667, 0.1266], ["N", 0.3333, 1.0, 0.1266], ["N", 0.1667, 0.1667, 0.1266], ["N", 0.3333, 0.5, 0.1266], ["N", 0.5, 0.8333, 0.1266], ["N", 0.5, 0.3333, 0.1266], ["N", 0.6667, 0.6667, 0.1266], ["N", 0.8333, 1.0, 0.1266], ["N", 0.6667, 0.1667, 0.1266], ["N", 0.8333, 0.5, 0.1266], ["N", 0.0, 0.8333, 0.1266], ["N", 1.0, 0.3333, 0.1266], ["Ga", 0.1667, 0.6667, 0.169], ["Ga", 0.3333, 1.0, 0.169], ["Ga", 0.1667, 0.1667, 0.169], ["Ga", 0.3333, 0.5, 0.169], ["Ga", 0.5, 0.8333, 0.169], ["Ga", 0.5, 0.3333, 0.169], ["Ga", 0.6667, 0.6667, 0.169], ["Ga", 0.8333, 1.0, 0.169], ["Ga", 0.6667, 0.1667, 0.169], ["Ga", 0.8333, 0.5, 0.169], ["Ga", 0.0, 0.8333, 0.169], ["Ga", 1.0, 0.3333, 0.169], ["N", 0.0, 0.5, 0.1829], ["N", 0.1667, 0.8333, 0.1829], ["N", 0.0, 0.0, 0.1829], ["N", 0.1667, 0.3333, 0.1829], ["N", 0.3333, 0.6667, 0.1829], ["N", 0.3333, 0.1667, 0.1829], ["N", 0.5, 0.5, 0.1829], ["N", 0.6667, 0.8333, 0.1829], ["N", 0.5, 0.0, 0.1829], ["N", 0.6667, 0.3333, 0.1829], ["N", 0.8333, 0.6667, 0.1829], ["N", 0.8333, 0.1667, 0.1829], ["Ga", 0.0, 0.5, 0.2254], ["Ga", 0.1667, 0.8333, 0.2254], ["Ga", 0.0, 0.0, 0.2254], ["Ga", 0.1667, 0.3333, 0.2254], ["Ga", 0.3333, 0.6667, 0.2254], ["Ga", 0.3333, 0.1667, 0.2254], ["Ga", 0.5, 0.5, 0.2254], ["Ga", 0.6667, 0.8333, 0.2254], ["Ga", 0.5, 0.0, 0.2254], ["Ga", 0.6667, 0.3333, 0.2254], ["Ga", 0.8333, 0.6667, 0.2254], ["Ga", 0.8333, 0.1667, 0.2254], ["N", 0.1667, 0.6667, 0.2393], ["N", 0.3333, 1.0, 0.2393], ["N", 0.1667, 0.1667, 0.2393], ["N", 0.3333, 0.5, 0.2393], ["N", 0.5, 0.8333, 0.2393], ["N", 0.5, 0.3333, 0.2393], ["N", 0.6667, 0.6667, 0.2393], ["N", 0.8333, 1.0, 0.2393], ["N", 0.6667, 0.1667, 0.2393], ["N", 0.8333, 0.5, 0.2393], ["N", 0.0, 0.8333, 0.2393], ["N", 1.0, 0.3333, 0.2393], ["H", 0.3333, 1.0, 0.2614], ["H", 0.1667, 0.1667, 0.2614], ["H", 0.3333, 0.5, 0.2614], ["H", 0.5, 0.8333, 0.2614], ["H", 0.6667, 0.6667, 0.2614], ["H", 0.6667, 0.1667, 0.2614], ["H", 0.8333, 0.5, 0.2614], ["H", 0.0, 0.8333, 0.2614], ["H", 1.0, 0.3333, 0.2614], ["O", 0.8164, 0.68, 0.6491], ["O", 0.2404, 0.9507, 0.7545], ["Hf", 0.7724, 0.0059, 0.6765], ["O", 0.4972, 0.5104, 0.9596], ["Hf", 0.8807, 0.8656, 0.935], ["O", 0.4932, 0.9066, 0.7468], ["O", 0.3628, 0.5228, 0.9155], ["Hf", 0.9104, 0.5305, 0.8256], ["O", 0.9866, 0.4923, 0.6489], ["O", 0.0884, 0.2376, 0.7948], ["Hf", 0.3353, 0.3247, 0.9405], ["O", 0.8052, 0.5353, 0.7499], ["O", 0.1249, 0.4049, 0.8926], ["O", 0.0625, 0.3526, 0.7445], ["Hf", 0.3604, 0.0085, 0.8055], ["O", 0.7191, 0.3958, 0.8048], ["O", 0.9801, 0.1587, 0.6914], ["O", 0.1677, 0.8374, 0.6511], ["O", 0.0102, 0.489, 0.9579], ["Al", 0.2135, 0.2089, 0.7779], ["Hf", 0.6112, 0.4374, 0.7739], ["O", 0.5477, 0.083, 0.789], ["O", 0.8068, 0.1493, 0.9592], ["O", 0.4916, 0.1716, 0.8374], ["Hf", 0.686, 0.1919, 0.8225], ["O", 0.3193, 0.9231, 0.8996], ["Hf", 0.3093, 0.7013, 0.8256], ["O", 0.0089, 0.9919, 0.9628], ["O", 0.5503, 0.2698, 0.7531], ["Hf", 0.9789, 0.3329, 0.6754], ["O", 0.0807, 0.0904, 0.7535], ["O", 0.9382, 0.0064, 0.9057], ["O", 0.1084, 0.6266, 0.7297], ["O", 0.1517, 0.6582, 0.9142], ["Hf", 0.2622, 0.4486, 0.7338], ["O", 0.6635, 0.3225, 0.9595], ["O", 0.5024, 0.4529, 0.8699], ["Hf", 0.6521, 0.1577, 0.9417], ["O", 0.8764, 0.3556, 0.8436], ["O", 0.8492, 0.1877, 0.803], ["Hf", 0.9684, 0.8376, 0.6795], ["O", 0.6573, 0.8324, 0.6486], ["O", 0.3108, 0.1531, 0.6502], ["O", 0.4825, 0.7427, 0.8034], ["Hf", 0.3097, 0.4825, 0.8717], ["O", 0.2909, 0.349, 0.6969], ["Al", 0.1074, 0.9642, 0.737], ["O", 0.1831, 0.3484, 0.9591], ["O", 0.518, 0.5371, 0.6467], ["Hf", 0.3495, 0.5195, 0.668], ["O", 0.8381, 0.1759, 0.648], ["Hf", 0.9425, 0.4593, 0.7487], ["Hf", 0.1619, 0.6736, 0.6796], ["Hf", 0.2809, 0.7907, 0.7469], ["O", 0.1572, 0.8026, 0.9609], ["O", 0.29, 0.1465, 0.803], ["O", 0.2015, 0.4951, 0.8342], ["Hf", 0.1655, 0.4911, 0.9313], ["O", 0.0957, 0.6743, 0.8452], ["O", 0.8004, 0.2422, 0.7507], ["Al", 0.7816, 0.6658, 0.7324], ["O", 0.6954, 0.8263, 0.9599], ["O", 0.8567, 0.6821, 0.96], ["O", 0.4919, 0.6453, 0.694], ["Hf", 0.5336, 0.6915, 0.9348], ["O", 0.3002, 0.8415, 0.7006], ["O", 0.6436, 0.6439, 0.7558], ["O", 0.2976, 0.6543, 0.6481], ["O", 0.7936, 0.8413, 0.6912], ["Hf", 0.9148, 0.1486, 0.7654], ["O", 0.4005, 0.6973, 0.8643], ["Hf", 0.1423, 0.8205, 0.8756], ["O", 0.8676, 0.3892, 0.7001], ["O", 0.6066, 0.1131, 0.901], ["O", 0.2352, 0.2931, 0.8489], ["O", 0.2603, 0.2396, 0.9034], ["O", 0.494, 0.4379, 0.8071], ["O", 0.8151, 0.6203, 0.8479], ["O", 0.1695, 0.4941, 0.6916], ["Hf", 0.9562, 0.617, 0.9341], ["O", 0.4909, 0.0071, 0.6477], ["Al", 0.6485, 0.6832, 0.6723], ["O", 0.99, 0.7814, 0.9074], ["Hf", 0.3223, 0.836, 0.9375], ["O", 0.3329, 0.3565, 0.7584], ["O", 0.1582, 0.3275, 0.6474], ["Hf", 0.3657, 0.0199, 0.6748], ["O", 0.9817, 0.6671, 0.6869], ["Hf", 0.4154, 0.3016, 0.8365], ["O", 0.7583, 0.9537, 0.7636], ["O", 0.6875, 0.0542, 0.7056], ["Hf", 0.0254, 0.2953, 0.8302], ["Hf", 0.595, 0.1191, 0.7386], ["O", 0.9498, 0.8142, 0.7274], ["O", 0.4813, 0.9958, 0.9612], ["Hf", 0.7061, 0.5687, 0.8829], ["Hf", 0.5673, 0.7805, 0.7653], ["O", 0.3428, 0.1817, 0.9619], ["O", 0.6715, 0.3589, 0.6473], ["O", 0.4935, 0.8308, 0.9155], ["O", 0.3444, 0.895, 0.844], ["O", 0.3352, 0.6674, 0.9584], ["O", 0.3561, 0.6415, 0.7493], ["O", 0.7036, 0.5799, 0.6981], ["O", 0.8001, 0.4966, 0.9076], ["O", 0.9605, 0.1395, 0.855], ["O", 0.0042, 0.9987, 0.6496], ["Hf", 0.7954, 0.4928, 0.6748], ["Hf", 0.5006, 0.9395, 0.8771], ["O", 0.4897, 0.1322, 0.7046], ["O", 0.6867, 0.7057, 0.9085], ["O", 0.1328, 0.9773, 0.8599], ["O", 0.6379, 0.0278, 0.8465], ["Hf", 0.0907, 0.1135, 0.8789], ["Hf", 0.164, 0.1745, 0.6743], ["O", 0.1527, 0.0091, 0.6981], ["O", 0.0025, 0.52, 0.7889], ["O", 0.2735, 0.8025, 0.7916]]}, "structure_after_r2scan": {"lattice_angstrom": [[9.567, 5.524, 0.0], [-9.567, 5.524, 0.0], [0.0, 0.0, 46.094]], "sites_fractional": [["Ga", 0.9977, 0.5008, 0.6084], ["Ga", 0.1663, 0.8349, 0.6104], ["Ga", 0.9986, 0.9993, 0.609], ["Ga", 0.1642, 0.3325, 0.6066], ["Ga", 0.3299, 0.67, 0.6082], ["Ga", 0.3321, 0.1658, 0.6093], ["Ga", 0.5051, 0.5035, 0.6071], ["Ga", 0.6632, 0.8326, 0.6087], ["Ga", 0.4993, 0.0007, 0.6088], ["Ga", 0.6654, 0.3336, 0.6087], ["Ga", 0.8309, 0.669, 0.6085], ["Ga", 0.8316, 0.1681, 0.6078], ["N", 0.1632, 0.6683, 0.5949], ["N", 0.331, 1.0, 0.595], ["N", 0.1654, 0.1656, 0.5948], ["N", 0.3334, 0.5018, 0.5951], ["N", 0.4978, 0.8335, 0.5947], ["N", 0.4973, 0.3324, 0.595], ["N", 0.668, 0.6703, 0.5936], ["N", 0.8325, 0.0005, 0.5952], ["N", 0.6657, 0.1677, 0.5946], ["N", 0.8326, 0.5027, 0.5947], ["N", 0.0002, 0.8342, 0.5954], ["N", 0.9987, 0.3349, 0.5943], ["Ga", 0.166, 0.6673, 0.5526], ["Ga", 0.3328, 0.9997, 0.5528], ["Ga", 0.1667, 0.166, 0.5524], ["Ga", 0.3336, 0.5007, 0.5524], ["Ga", 0.4999, 0.8336, 0.5525], ["Ga", 0.4994, 0.3327, 0.5526], ["Ga", 0.6674, 0.6677, 0.5519], ["Ga", 0.8333, 0.9999, 0.5527], ["Ga", 0.6663, 0.1668, 0.5525], ["Ga", 0.8333, 0.5006, 0.5526], ["Ga", 0.0004, 0.8333, 0.5529], ["Ga", 0.9995, 0.3337, 0.5521], ["N", 0.0, 0.5, 0.5385], ["N", 0.1667, 0.8333, 0.5385], ["N", 0.0, 0.0, 0.5385], ["N", 0.1667, 0.3333, 0.5385], ["N", 0.3333, 0.6667, 0.5385], ["N", 0.3333, 0.1667, 0.5385], ["N", 0.5, 0.5, 0.5385], ["N", 0.6667, 0.8333, 0.5385], ["N", 0.5, 0.0, 0.5385], ["N", 0.6667, 0.3333, 0.5385], ["N", 0.8333, 0.6667, 0.5385], ["N", 0.8333, 0.1667, 0.5385], ["Ga", 0.0, 0.5, 0.496], ["Ga", 0.1667, 0.8333, 0.496], ["Ga", 0.0, 0.0, 0.496], ["Ga", 0.1667, 0.3333, 0.496], ["Ga", 0.3333, 0.6667, 0.496], ["Ga", 0.3333, 0.1667, 0.496], ["Ga", 0.5, 0.5, 0.496], ["Ga", 0.6667, 0.8333, 0.496], ["Ga", 0.5, 0.0, 0.496], ["Ga", 0.6667, 0.3333, 0.496], ["Ga", 0.8333, 0.6667, 0.496], ["Ga", 0.8333, 0.1667, 0.496], ["N", 0.1667, 0.6667, 0.4821], ["N", 0.3333, 1.0, 0.4821], ["N", 0.1667, 0.1667, 0.4821], ["N", 0.3333, 0.5, 0.4821], ["N", 0.5, 0.8333, 0.4821], ["N", 0.5, 0.3333, 0.4821], ["N", 0.6667, 0.6667, 0.4821], ["N", 0.8333, 1.0, 0.4821], ["N", 0.6667, 0.1667, 0.4821], ["N", 0.8333, 0.5, 0.4821], ["N", 0.0, 0.8333, 0.4821], ["N", 1.0, 0.3333, 0.4821], ["Ga", 0.1667, 0.6667, 0.4397], ["Ga", 0.3333, 1.0, 0.4397], ["Ga", 0.1667, 0.1667, 0.4397], ["Ga", 0.3333, 0.5, 0.4397], ["Ga", 0.5, 0.8333, 0.4397], ["Ga", 0.5, 0.3333, 0.4397], ["Ga", 0.6667, 0.6667, 0.4397], ["Ga", 0.8333, 1.0, 0.4397], ["Ga", 0.6667, 0.1667, 0.4397], ["Ga", 0.8333, 0.5, 0.4397], ["Ga", 0.0, 0.8333, 0.4397], ["Ga", 1.0, 0.3333, 0.4397], ["N", 0.0, 0.5, 0.4258], ["N", 0.1667, 0.8333, 0.4258], ["N", 0.0, 0.0, 0.4258], ["N", 0.1667, 0.3333, 0.4258], ["N", 0.3333, 0.6667, 0.4258], ["N", 0.3333, 0.1667, 0.4258], ["N", 0.5, 0.5, 0.4258], ["N", 0.6667, 0.8333, 0.4258], ["N", 0.5, 0.0, 0.4258], ["N", 0.6667, 0.3333, 0.4258], ["N", 0.8333, 0.6667, 0.4258], ["N", 0.8333, 0.1667, 0.4258], ["Ga", 0.0, 0.5, 0.3833], ["Ga", 0.1667, 0.8333, 0.3833], ["Ga", 0.0, 0.0, 0.3833], ["Ga", 0.1667, 0.3333, 0.3833], ["Ga", 0.3333, 0.6667, 0.3833], ["Ga", 0.3333, 0.1667, 0.3833], ["Ga", 0.5, 0.5, 0.3833], ["Ga", 0.6667, 0.8333, 0.3833], ["Ga", 0.5, 0.0, 0.3833], ["Ga", 0.6667, 0.3333, 0.3833], ["Ga", 0.8333, 0.6667, 0.3833], ["Ga", 0.8333, 0.1667, 0.3833], ["N", 0.1667, 0.6667, 0.3694], ["N", 0.3333, 1.0, 0.3694], ["N", 0.1667, 0.1667, 0.3694], ["N", 0.3333, 0.5, 0.3694], ["N", 0.5, 0.8333, 0.3694], ["N", 0.5, 0.3333, 0.3694], ["N", 0.6667, 0.6667, 0.3694], ["N", 0.8333, 1.0, 0.3694], ["N", 0.6667, 0.1667, 0.3694], ["N", 0.8333, 0.5, 0.3694], ["N", 0.0, 0.8333, 0.3694], ["N", 1.0, 0.3333, 0.3694], ["H", 0.3333, 1.0, 0.3473], ["H", 0.1667, 0.1667, 0.3473], ["H", 0.3333, 0.5, 0.3473], ["H", 0.5, 0.8333, 0.3473], ["H", 0.6667, 0.6667, 0.3473], ["H", 0.6667, 0.1667, 0.3473], ["H", 0.8333, 0.5, 0.3473], ["H", 0.0, 0.8333, 0.3473], ["H", 1.0, 0.3333, 0.3473], ["Ga", 0.001, 0.4958, 0.9991], ["Ga", 0.1637, 0.8304, 0.0003], ["Ga", 0.004, 0.0002, 0.0014], ["Ga", 0.1676, 0.3316, 0.0002], ["Ga", 0.3335, 0.6645, 0.0002], ["Ga", 0.3354, 0.166, 0.0011], ["Ga", 0.5046, 0.5016, 0.0001], ["Ga", 0.6754, 0.836, 0.0001], ["Ga", 0.4982, 0.9989, 0.0021], ["Ga", 0.6667, 0.3336, 0.9993], ["Ga", 0.8375, 0.6682, 0.0001], ["Ga", 0.8325, 0.163, 0.9986], ["N", 0.1669, 0.6628, 0.0138], ["N", 0.3308, 0.997, 0.0145], ["N", 0.1693, 0.1685, 0.0146], ["N", 0.3351, 0.4997, 0.0137], ["N", 0.503, 0.8315, 0.013], ["N", 0.503, 0.3355, 0.0143], ["N", 0.6705, 0.667, 0.0139], ["N", 0.8363, 0.0015, 0.0144], ["N", 0.6665, 0.1657, 0.014], ["N", 0.8364, 0.4995, 0.013], ["N", 0.0014, 0.8318, 0.0151], ["N", 1.0, 0.3301, 0.013], ["Ga", 0.1664, 0.666, 0.0561], ["Ga", 0.3325, 0.9995, 0.0566], ["Ga", 0.167, 0.1671, 0.0565], ["Ga", 0.3336, 0.4998, 0.0561], ["Ga", 0.5006, 0.8329, 0.0561], ["Ga", 0.5009, 0.3339, 0.0563], ["Ga", 0.6674, 0.6666, 0.0562], ["Ga", 0.8337, 0.0007, 0.0563], ["Ga", 0.6672, 0.1672, 0.0561], ["Ga", 0.8338, 0.4999, 0.0557], ["Ga", 0.0002, 0.833, 0.0567], ["Ga", 0.9997, 0.3327, 0.0558], ["N", 0.0, 0.5, 0.0702], ["N", 0.1667, 0.8333, 0.0702], ["N", 0.0, 0.0, 0.0702], ["N", 0.1667, 0.3333, 0.0702], ["N", 0.3333, 0.6667, 0.0702], ["N", 0.3333, 0.1667, 0.0702], ["N", 0.5, 0.5, 0.0702], ["N", 0.6667, 0.8333, 0.0702], ["N", 0.5, 0.0, 0.0702], ["N", 0.6667, 0.3333, 0.0702], ["N", 0.8333, 0.6667, 0.0702], ["N", 0.8333, 0.1667, 0.0702], ["Ga", 0.0, 0.5, 0.1127], ["Ga", 0.1667, 0.8333, 0.1127], ["Ga", 0.0, 0.0, 0.1127], ["Ga", 0.1667, 0.3333, 0.1127], ["Ga", 0.3333, 0.6667, 0.1127], ["Ga", 0.3333, 0.1667, 0.1127], ["Ga", 0.5, 0.5, 0.1127], ["Ga", 0.6667, 0.8333, 0.1127], ["Ga", 0.5, 0.0, 0.1127], ["Ga", 0.6667, 0.3333, 0.1127], ["Ga", 0.8333, 0.6667, 0.1127], ["Ga", 0.8333, 0.1667, 0.1127], ["N", 0.1667, 0.6667, 0.1266], ["N", 0.3333, 1.0, 0.1266], ["N", 0.1667, 0.1667, 0.1266], ["N", 0.3333, 0.5, 0.1266], ["N", 0.5, 0.8333, 0.1266], ["N", 0.5, 0.3333, 0.1266], ["N", 0.6667, 0.6667, 0.1266], ["N", 0.8333, 1.0, 0.1266], ["N", 0.6667, 0.1667, 0.1266], ["N", 0.8333, 0.5, 0.1266], ["N", 0.0, 0.8333, 0.1266], ["N", 1.0, 0.3333, 0.1266], ["Ga", 0.1667, 0.6667, 0.169], ["Ga", 0.3333, 1.0, 0.169], ["Ga", 0.1667, 0.1667, 0.169], ["Ga", 0.3333, 0.5, 0.169], ["Ga", 0.5, 0.8333, 0.169], ["Ga", 0.5, 0.3333, 0.169], ["Ga", 0.6667, 0.6667, 0.169], ["Ga", 0.8333, 1.0, 0.169], ["Ga", 0.6667, 0.1667, 0.169], ["Ga", 0.8333, 0.5, 0.169], ["Ga", 0.0, 0.8333, 0.169], ["Ga", 1.0, 0.3333, 0.169], ["N", 0.0, 0.5, 0.1829], ["N", 0.1667, 0.8333, 0.1829], ["N", 0.0, 0.0, 0.1829], ["N", 0.1667, 0.3333, 0.1829], ["N", 0.3333, 0.6667, 0.1829], ["N", 0.3333, 0.1667, 0.1829], ["N", 0.5, 0.5, 0.1829], ["N", 0.6667, 0.8333, 0.1829], ["N", 0.5, 0.0, 0.1829], ["N", 0.6667, 0.3333, 0.1829], ["N", 0.8333, 0.6667, 0.1829], ["N", 0.8333, 0.1667, 0.1829], ["Ga", 0.0, 0.5, 0.2254], ["Ga", 0.1667, 0.8333, 0.2254], ["Ga", 0.0, 0.0, 0.2254], ["Ga", 0.1667, 0.3333, 0.2254], ["Ga", 0.3333, 0.6667, 0.2254], ["Ga", 0.3333, 0.1667, 0.2254], ["Ga", 0.5, 0.5, 0.2254], ["Ga", 0.6667, 0.8333, 0.2254], ["Ga", 0.5, 0.0, 0.2254], ["Ga", 0.6667, 0.3333, 0.2254], ["Ga", 0.8333, 0.6667, 0.2254], ["Ga", 0.8333, 0.1667, 0.2254], ["N", 0.1667, 0.6667, 0.2393], ["N", 0.3333, 1.0, 0.2393], ["N", 0.1667, 0.1667, 0.2393], ["N", 0.3333, 0.5, 0.2393], ["N", 0.5, 0.8333, 0.2393], ["N", 0.5, 0.3333, 0.2393], ["N", 0.6667, 0.6667, 0.2393], ["N", 0.8333, 1.0, 0.2393], ["N", 0.6667, 0.1667, 0.2393], ["N", 0.8333, 0.5, 0.2393], ["N", 0.0, 0.8333, 0.2393], ["N", 1.0, 0.3333, 0.2393], ["H", 0.3333, 1.0, 0.2614], ["H", 0.1667, 0.1667, 0.2614], ["H", 0.3333, 0.5, 0.2614], ["H", 0.5, 0.8333, 0.2614], ["H", 0.6667, 0.6667, 0.2614], ["H", 0.6667, 0.1667, 0.2614], ["H", 0.8333, 0.5, 0.2614], ["H", 0.0, 0.8333, 0.2614], ["H", 1.0, 0.3333, 0.2614], ["O", 0.8197, 0.6775, 0.649], ["O", 0.248, 0.9518, 0.7543], ["Hf", 0.7789, 0.0037, 0.6767], ["O", 0.4991, 0.5128, 0.9597], ["Hf", 0.8815, 0.8636, 0.9343], ["O", 0.498, 0.9051, 0.7461], ["O", 0.3649, 0.5234, 0.9152], ["Hf", 0.9162, 0.5304, 0.8248], ["O", 0.9895, 0.4894, 0.6491], ["O", 0.0945, 0.2363, 0.7943], ["Hf", 0.3393, 0.3276, 0.9398], ["O", 0.8109, 0.5357, 0.7493], ["O", 0.1281, 0.4063, 0.8923], ["O", 0.0681, 0.3521, 0.7441], ["Hf", 0.3664, 0.0094, 0.8043], ["O", 0.7273, 0.3975, 0.8038], ["O", 0.9861, 0.1576, 0.6917], ["O", 0.1662, 0.8344, 0.6512], ["O", 0.0104, 0.4884, 0.9578], ["Al", 0.218, 0.2072, 0.7771], ["Hf", 0.6165, 0.4373, 0.7731], ["O", 0.5544, 0.0804, 0.7885], ["O", 0.8047, 0.1473, 0.9594], ["O", 0.498, 0.174, 0.8362], ["Hf", 0.6928, 0.1928, 0.8218], ["O", 0.3178, 0.9209, 0.8991], ["Hf", 0.3144, 0.7025, 0.8252], ["O", 0.0062, 0.9878, 0.9629], ["O", 0.5547, 0.2678, 0.7532], ["Hf", 0.9825, 0.3303, 0.6758], ["O", 0.0861, 0.0892, 0.7527], ["O", 0.9442, 0.0068, 0.9057], ["O", 0.1144, 0.6244, 0.7291], ["O", 0.1514, 0.6573, 0.9142], ["Hf", 0.2678, 0.449, 0.7336], ["O", 0.6641, 0.3229, 0.9598], ["O", 0.505, 0.4538, 0.8695], ["Hf", 0.6521, 0.1585, 0.9415], ["O", 0.8835, 0.3571, 0.8428], ["O", 0.8552, 0.1857, 0.8027], ["Hf", 0.9746, 0.8351, 0.679], ["O", 0.6622, 0.8307, 0.6485], ["O", 0.3144, 0.1519, 0.65], ["O", 0.4901, 0.7459, 0.8035], ["Hf", 0.3134, 0.484, 0.8712], ["O", 0.2952, 0.3481, 0.6968], ["Al", 0.1143, 0.9635, 0.7366], ["O", 0.1859, 0.3497, 0.9589], ["O", 0.5215, 0.5357, 0.6466], ["Hf", 0.354, 0.5184, 0.668], ["O", 0.8436, 0.1737, 0.6481], ["Hf", 0.9471, 0.4582, 0.7482], ["Hf", 0.1639, 0.6705, 0.6798], ["Hf", 0.2866, 0.7892, 0.7464], ["O", 0.1609, 0.8051, 0.9608], ["O", 0.2932, 0.146, 0.8027], ["O", 0.2083, 0.4965, 0.8335], ["Hf", 0.1669, 0.4912, 0.9308], ["O", 0.1017, 0.6738, 0.8445], ["O", 0.8061, 0.2423, 0.7509], ["Al", 0.787, 0.6671, 0.732], ["O", 0.6955, 0.8251, 0.9599], ["O", 0.8581, 0.6789, 0.9599], ["O", 0.4956, 0.6439, 0.694], ["Hf", 0.5358, 0.6927, 0.9341], ["O", 0.3024, 0.8399, 0.7003], ["O", 0.6498, 0.6451, 0.7558], ["O", 0.3004, 0.6522, 0.6481], ["O", 0.7984, 0.8384, 0.6912], ["Hf", 0.9206, 0.1479, 0.765], ["O", 0.4033, 0.6991, 0.8643], ["Hf", 0.142, 0.8169, 0.8751], ["O", 0.8711, 0.3871, 0.7003], ["O", 0.6021, 0.1126, 0.9012], ["O", 0.2371, 0.2936, 0.8488], ["O", 0.2632, 0.2395, 0.9031], ["O", 0.5009, 0.4367, 0.8069], ["O", 0.8222, 0.6206, 0.8477], ["O", 0.1734, 0.4919, 0.6915], ["Hf", 0.9527, 0.6119, 0.9332], ["O", 0.491, 0.0024, 0.6478], ["Al", 0.6528, 0.6817, 0.6722], ["O", 0.9887, 0.7769, 0.907], ["Hf", 0.3236, 0.8367, 0.937], ["O", 0.3378, 0.3564, 0.7582], ["O", 0.1629, 0.3258, 0.6473], ["Hf", 0.3693, 0.0191, 0.6751], ["O", 0.9831, 0.663, 0.6871], ["Hf", 0.4175, 0.3002, 0.8358], ["O", 0.7637, 0.9536, 0.7634], ["O", 0.6973, 0.0565, 0.7056], ["Hf", 0.0321, 0.295, 0.8296], ["Hf", 0.6014, 0.1179, 0.7386], ["O", 0.9567, 0.8138, 0.727], ["O", 0.4821, 0.9966, 0.9612], ["Hf", 0.7086, 0.5719, 0.8817], ["Hf", 0.5727, 0.7813, 0.7653], ["O", 0.3418, 0.1842, 0.9621], ["O", 0.6752, 0.3548, 0.6475], ["O", 0.4958, 0.8326, 0.9154], ["O", 0.3486, 0.8967, 0.8432], ["O", 0.3366, 0.6683, 0.9583], ["O", 0.3611, 0.6408, 0.7497], ["O", 0.7063, 0.5783, 0.6981], ["O", 0.7944, 0.4934, 0.907], ["O", 0.9639, 0.14, 0.8548], ["O", 0.0073, 0.9984, 0.6497], ["Hf", 0.7969, 0.489, 0.6753], ["Hf", 0.502, 0.9408, 0.8766], ["O", 0.4958, 0.1299, 0.7044], ["O", 0.689, 0.707, 0.9082], ["O", 0.1334, 0.9748, 0.86], ["O", 0.6433, 0.032, 0.8469], ["Hf", 0.0941, 0.1134, 0.8783], ["Hf", 0.1694, 0.174, 0.6745], ["O", 0.1598, 0.0082, 0.6979], ["O", 0.0105, 0.5208, 0.7883], ["O", 0.2799, 0.8031, 0.791]]}, "definitions": "The barrier for holes is the channel's valence edge less the insulator's, and that for electrons is the insulator's conduction edge less the channel's. By our own rule, the glass's valence edge passes over one filled level for every 20 anions, which in oxides usually puts it 0.2 to 0.7 eV under the highest, and with nitrogen can put it further. Its conduction edge passes over up to as many empty levels that are spread over fewer than ten atoms.", "run_times": ["r²SCAN and HSE06 on the channel's crystal (4 atoms): 11 s on 16 vCPUs (Intel Xeon).", "melt, quench and vibrations of the glass with PET-MAD, 6 runs (103 atoms): 2,058 to 2,235 s each on 4 vCPUs (AMD EPYC).", "r²SCAN relaxation of the glass in the DFT code, 6 runs (103 atoms): 117 to 565 s each on 16 vCPUs (AMD EPYC, Intel Xeon).", "levels of the glass in the DFT code, once with HSE06 and twice with dielectric-dependent PBE0, 6 runs (103 atoms): 446 to 1,844 s each on 16 vCPUs (AMD EPYC, Intel Xeon).", "melt and quench of the insulator on the channel with PET-MAD, 10 runs (286 atoms): 1,303 to 2,314 s each on 16 vCPUs (AMD EPYC).", "r²SCAN relaxation of the stack in the DFT code, 10 runs (376 atoms): 416 to 977 s each on 16 vCPUs (AMD EPYC)."]}